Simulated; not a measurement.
{"formula": "Rb2NaErF6", "space_group": "Fm-3m", "property": "refractive index and optical absorption", "method": {"name": "r²SCAN by independent particles, moved to HSE06's gap, without excitons, local fields, phonons or spin–orbit coupling", "program": "our DFT code"}, "notes": ["The 4f electrons of Er are held in the core, so every transition from or to them is missing, and the real crystal can absorb light below these onsets.", "The onsets rest on HSE06's gap, which is too narrow in such halides, and leave out excitons, which lower a real edge and so take back part of that error. In our tests on five, that gap lay from 1.5 eV under the measured edge of absorption to 0.3 above it.", "The remaining notes are on the crystal's structure and ground state.", "Er is calculated as trivalent, with its 4f electrons held in the core, so their moment and levels are left out. Its PAW file is pslibrary's, regenerated with an added f projector that was set by agreement with VASP.", "The gap in r²SCAN is usually too narrow, but the 4f levels that are left out, above all Pr's and Tb's, can really lie inside a wide gap, and make the real one narrower still."], "values": {"refractive_index_at_long_wavelengths": 1.44, "electronic_permittivity": 2.06, "refractive_index_at_589_nm": 1.44, "abbe_number": 100, "onset_of_direct_absorption_at_1_per_μm_eV": 9.01, "onset_above_band_gap_eV": 0.13, "onset_of_direct_absorption_at_10_per_μm_eV": 9.87, "direct_absorption_at_589_nm_per_μm": 0, "efficiency_of_an_ideal_solar_cell_0.5_μm_thick_by_direct_absorption_percent": 0.0}, "structure": {"cell": {"a": 8.78}, "sites": [["Rb", "8c", 0.25, 0.25, 0.25], ["Na", "4a", 0, 0, 0], ["Er", "4b", 0.5, 0.5, 0.5], ["F", "24e", 0.2569, 0, 0]], "relaxed_in": "r²SCAN", "starting_structure": "a calculated one from the Materials Project"}, "ground_state": {"method": "r²SCAN", "program": "our DFT code", "energy_above_hull_meV_per_atom": 0, "magnetic_order_without_4f_moments": "none"}, "notes_on_the_results": {"notes": ["Every transition is moved up by 1.26 eV, which makes the least direct gap 8.89 eV, as in HSE06. That is also its band gap.", "The transition across r²SCAN's least direct gap, at Γ, is forbidden or nearly so: its Kane energy 2|p|²/m is under 0.01 eV. The first transition at that point whose mean Kane energy is 1 eV or more lies 0.12 eV higher.", "Up to 16 eV, the mean ε₂, smoothed, has peaks of 3.4 at 11.4 eV, 2.9 at 12.4 eV, 0.89 at 13.7 eV and 3.1 at 15.9 eV."], "on_the_method": {"known_error": "We have no test with 4f electrons held in the core, and in our tests on 54 other crystals with direct gaps over 1.2 eV, it missed the refractive index measured below the gap by 3% on average."}}, "run_times": {"this_property": ["Our DFT code, HSE06 single point with band energies (10 atoms, 3×3×3 k-mesh, bands at 3 k-points): 18 s on 16 vCPUs (AMD EPYC).", "Our DFT code, r²SCAN single point with independent-particle optics, 2 runs (10 atoms, 5×5×5 k-mesh): 8 s (1 k-point for the optics, 33 empty bands) and 43 s (48 empty bands) on 4 vCPUs (AMD EPYC).", "Together these used 8.2 vCPU-minutes."]}}